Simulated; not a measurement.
{"formula": "Li2CeN2", "space_group": "P-3m1", "property": "infrared spectrum", "method": {"name": "r²SCAN, from the harmonic vibrations at Γ and the Born charges", "program": "dft", "known_error": "In our tests of r²SCAN on 200 measured infrared and Raman lines of 41 crystals, half of the frequencies were within 1.6% and nine in ten within 7%, soft ones worst, but no intensity was compared with a measurement."}, "notes": ["By symmetry, the optical modes are 2A1g + 2Eg, seen in Raman spectra alone; and 2A2u + 2Eu, seen in infrared spectra alone.", "Only a few kinds of bond are examined in naming a mode's motion, so it may also stretch others.", "The lines are at their harmonic, transverse frequencies. Stability away from Γ wasn't calculated. Intensities are areas, averaged over directions and for a mole of the formula as it's written. A relative one has the largest as 100, and is null where symmetry forbids the line. Brackets give the direction of the field that is absorbed. Only the main shares of the kinetic energy are given.", "The remaining notes are on the crystal's structure and ground state.", "The gap in r²SCAN is typically 20 to 30% too narrow, by our tests."], "structure": {"cell": {"a": 3.575, "c": 5.44}, "sites": [["Li", "2d", "1/3", "2/3", 0.396], ["Ce", "1a", 0, 0, 0], ["N", "2d", "1/3", "2/3", 0.7726]], "relaxed_in": "r²SCAN", "starting_structure": "a calculated one from the Materials Project"}, "values": {"infrared_active_lines": 4, "strongest_line_cm-1": 324, "its_intensity_km_per_mol": 2992, "total_intensity_km_per_mol": 6190, "highest_polar_longitudinal_frequency_cm-1": 637, "lines": [{"frequency_cm-1": 221, "symmetry": "Eu (⊥ c)", "relative_intensity": 58, "raman_active": false, "kinetic_energy": "N 45%, Li 33%, Ce 23%"}, {"frequency_cm-1": 280, "symmetry": "Eg", "relative_intensity": null, "raman_active": true, "kinetic_energy": "N 100%"}, {"frequency_cm-1": 324, "symmetry": "Eu (⊥ c)", "relative_intensity": 100, "raman_active": false, "kinetic_energy": "Li 60%, N 40%", "motion": "stretches Li–N"}, {"frequency_cm-1": 370, "symmetry": "A2u (∥ c)", "relative_intensity": 22, "raman_active": false, "kinetic_energy": "N 76%, Ce 20%"}, {"frequency_cm-1": 431, "symmetry": "Eg", "relative_intensity": null, "raman_active": true, "kinetic_energy": "Li 100%", "motion": "stretches Li–N"}, {"frequency_cm-1": 481, "symmetry": "A2u (∥ c)", "relative_intensity": 27, "raman_active": false, "kinetic_energy": "Li 89%", "motion": "stretches Li–N"}, {"frequency_cm-1": 496, "symmetry": "A1g", "relative_intensity": null, "raman_active": true, "kinetic_energy": "Li 93%", "motion": "stretches Li–N"}, {"frequency_cm-1": 539, "symmetry": "A1g", "relative_intensity": null, "raman_active": true, "kinetic_energy": "N 93%"}]}, "ground_state": {"method": "r²SCAN", "program": "dft", "energy_above_hull_meV_per_atom": 0, "magnetic_order": "none"}, "notes_on_the_results": {"notes": ["The Born charges, as means over directions and each element's atoms, are 0.95 for Li, 4.83 for Ce and −3.36 for N. A line's dipole needn't follow from the mean Born charges, since their principal values run from 0.78 to 1.29 for Li, from 2.64 to 5.92 for Ce and from −3.74 to −2.60 for N."]}, "run_times": {"this_property": ["r²SCAN DFPT Γ-point phonons, permittivity and Born charges with their ground state (5 atoms, 288 k-points, 288-point k-mesh for the field's response in a reduced basis, 1,120-point k-mesh for the sum of the electric susceptibility): 1.8 min on 4 vCPUs (AMD EPYC)."]}}